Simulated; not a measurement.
{"formula": "CsAuBr3", "space_group": "I4/mmm", "property": "the band gap in the modified Becke–Johnson potential, a semilocal stand-in for a hybrid", "method": {"name": "the mBJ potential, starting from the crystal as relaxed in r²SCAN+rVV10", "program": "VASP 6.6.1", "run_in": "mBJ", "in_general": "Tran and Blaha's potential (2009) is made for gaps. It is self-consistent on the ground state's structure and magnetic order, without spin–orbit coupling. In our tests against measured gaps, it erred by 0.2 eV without bias for 29 common s–p semiconductors, where r²SCAN was 0.55 too low. mBJ averaged 0.7 too low for wide-gap insulators, 0.4 for empty d shells and 1.3 for copper(I). Open d shells can be far off. VASP gives the potential and its levels, and our own scripts find the band edges.", "caveats": ["The authors of mBJ fitted its two parameters to the measured band gaps of 23 solids, and this crystal may have been among them."]}, "structure": {"cell": {"a": 7.677, "c": 11.26}, "sites": [["Cs", "4d", 0, 0.5, 0.25], ["Au", "2a", 0, 0, 0], ["Au", "2b", 0, 0, 0.5], ["Br", "4e", 0, 0, 0.2174], ["Br", "8h", 0.2704, 0.2704, 0]], "relaxed_in": "r²SCAN+rVV10", "starting_structure": "a calculated one from the Materials Project"}, "values": {"band_gap_in_mBJ_in_eV": 0.32, "excess_of_the_least_direct_gap_over_the_band_gap_in_mBJ_in_eV": 0.05}, "notes_on_the_results": {"notes": ["Band gap in mBJ, by VASP, on the structure that r²SCAN+rVV10 gave: 0.32 eV, indirect, from a point near k = (0.38, 0, 0.02) to a point near k = (0.49, 0, 0.13). At their nearest, the two edges' k-points lie 0.11 Å⁻¹ apart. The least direct gap is 0.38 eV, at a point near k = (0.45, 0, 0.02). Here k is in the reciprocal axes of the conventional cell.", "The potential's strength c, which follows from the cell's mean of |∇ρ|/ρ, is 1.33. Becke and Johnson's own potential has c = 1.", "Band gap in r²SCAN+rVV10 itself, by our DFT code in the ground state: 0.42 eV, indirect, from a point near k = (0.4, 0, 0) to a point near k = (0.49, 0, 0.08)."]}, "run_times": {"this_calculation": ["VASP, mBJ ground state and band-edge search (10 atoms, 75 k-points): 20 min on 16 vCPUs (Intel Xeon)."]}}